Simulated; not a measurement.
{"formula": "InIrSe3", "space_group": "R-3", "property": "refractive index and optical absorption", "method": {"name": "r²SCAN+rVV10 by independent particles, moved to HSE06's gap, without excitons, local fields, phonons or spin–orbit coupling", "program": "dft", "known_error": "In our tests on 54 crystals with direct gaps over 1.2 eV, it missed the refractive index measured below the gap by 3% on average, while Abbe numbers were about a quarter too high, and absorption near the edge was often only half the measured."}, "notes": ["If p, d or f levels of Ir form a band edge, spin–orbit coupling mixes them, which can brighten a weak or forbidden transition, though not one that parity forbids.", "The onsets share the error of HSE06's gap. In our tests on nine compounds of Pd, Pt or Ir without moments, none an oxide, fluoride or chloride, HSE06 missed the measured gap by 0.3 eV on average, either way.", "Coordinates of k are in the reciprocal axes of the conventional cell."], "caution": "Some of these results are doubtful; see the notes after them.", "values": {"refractive_index_at_long_wavelengths": 3.61, "electronic_permittivity": 13.1, "refractive_index_at_589_nm": 3.18, "refractive_index_at_589_nm_by_polarisation": {"across c": 3.66, "along c": 2.2}, "birefringence_at_long_wavelengths": 0.211, "birefringence_at_589_nm": 1.463, "abbe_number": null, "onset_of_direct_absorption_at_1_per_μm_eV": 1.14, "onset_above_band_gap_eV": 0.37, "onset_of_direct_absorption_at_10_per_μm_eV": 1.28, "direct_absorption_at_589_nm_per_μm": 27, "efficiency_of_an_ideal_solar_cell_0.5_μm_thick_by_direct_absorption_percent": 19.1}, "structure": {"cell": {"a": 6.573, "c": 19.561}, "sites": [["In", "3a", 0, 0, 0], ["In", "3b", 0, 0, 0.5], ["Ir", "6c", 0, 0, 0.1743], ["Se", "18f", 0.0161, 0.3159, 0.9021]], "relaxed_in": "r²SCAN+rVV10", "starting_structure": "a calculated one from the Alexandria database"}, "ground_state": {"method": "r²SCAN+rVV10", "program": "dft", "energy_above_hull_meV_per_atom": 63, "magnetic_order": "none"}, "notes_on_the_results": {"notes": ["Every transition is moved up by 0.31 eV, which makes the least direct gap 1.12 eV, as in HSE06. The band gap in HSE06 is 0.77 eV, and without phonons nothing is absorbed between the two.", "The transition across r²SCAN+rVV10's least direct gap, at a point near k = (0.43, −0.03, 0.31), is weak: its Kane energy 2|p|²/m is 0.05 eV, as a mean over polarisations (0.07 across c and 0.02 along c). The first transition at that point whose mean Kane energy is 1 eV or more lies 1.22 eV higher.", "The polarisations' onsets lie close together: their spread, from where one reaches 1 per μm to where all do, is 0.04 eV.", "Up to 8 eV, the mean ε₂, smoothed, has peaks of 12 at 1.9 eV, 13 at 3.7 eV and 9.5 at 4.6 eV.", "Light of 589 nm lies above the direct gap, so the index there is the real part of a complex one, which we haven't tested and which can change fast with the wavelength. The mean index doesn't rise from 656 nm to 486, where it is 3.74 and 3.68, so it has no Abbe number.", "Sunlight (AM1.5G) offers 56.4 mA/cm² above the band gap of 0.77 eV, of which a film 500 nm thick on a mirror, with no reflection at its front, absorbs 43.0 by direct transitions. With only the radiative loss of a perfect absorber with that gap, a film's efficiency would be 19.1%.", "Spin–orbit coupling, which is left out, narrows the least direct gap by 0.16 eV, and may move the onsets by as much.", "The remaining notes are on the crystal's structure and ground state.", "In r²SCAN+rVV10, a gap as narrow as this crystal's is often half the real one, or less."]}, "run_times": {"this_property": ["HSE06 single point with band energies (10 atoms, 4×4×4 k-mesh, bands at 1 k-point): 26 s on 16 vCPUs (AMD EPYC).", "HSE06 single point (10 atoms, 4×4×4 k-mesh): 55 s on 16 vCPUs (AMD EPYC).", "r²SCAN+rVV10 single point with independent-particle optics, 2 runs (10 atoms, 162 k-points): 38 s (1 k-point for the optics, 26 empty bands) and 32 min (56 empty bands) on 4 vCPUs (AMD EPYC).", "Together these used 2.5 vCPU-hours."]}}